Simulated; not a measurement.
{"formula": "LiMn(SO4)(OH)", "space_group": "P2_1/c", "property": "band gap and magnetic moments under pressure", "method": {"name": "r²SCAN+U (U = 1.7 eV on Mn), from cells of slightly less and more volume with the shape and atoms relaxed, at 0 K", "program": "dft", "known_error": "In our tests of r²SCAN on nine mostly stiff crystals without moments, the gap's dE/d ln V was on average 1.0 eV from the measured one and its dE/dP 7 meV per GPa, though a soft crystal's error per GPa can be many times that, and those tests say nothing of a magnet's slopes."}, "notes": ["The remaining notes are on the crystal's structure and ground state.", "In our tests on oxides of divalent Mn or Ni, the gap in r²SCAN with a U was mostly too narrow, by up to 1.8 eV.", "r²SCAN+U can choose the wrong magnetic order, or give one to a crystal that really has none."], "structure": {"cell": {"a": 9.669, "b": 5.541, "c": 7.576, "beta": 109.87}, "sites": [["Li", "4e", 0.078, 0.0644, 0.3154], ["Mn", "4e", 0.4392, 0.2327, 0.371], ["H", "4e", 0.3249, 0.5039, 0.0927], ["S", "4e", 0.2055, 0.5643, 0.5094], ["O", "4e", 0.0961, 0.0831, 0.8662], ["O", "4e", 0.1522, 0.6866, 0.0057], ["O", "4e", 0.2324, 0.0429, 0.1979], ["O", "4e", 0.3471, 0.5627, 0.4703], ["O", "4e", 0.4218, 0.0691, 0.6241]], "relaxed_in": "r²SCAN+U (U = 1.7 eV on Mn)", "starting_structure": "a measured one from the Crystallography Open Database"}, "values": {"gap_slope_with_pressure_meV_per_GPa": 33.4, "gap_slope_with_log_volume_eV": -1.49, "least_direct_gap_slope_with_log_volume_eV": -1.93, "log_moment_slope_with_log_volume": 0.03, "hydrostatic_bulk_modulus_GPa": 44.7}, "ground_state": {"method": "r²SCAN+U", "program": "dft", "energy_above_hull_meV_per_atom": 0, "band_gap_eV": 4.21, "magnetic_order": "antiferromagnetic"}, "notes_on_the_results": {"notes": ["With 2% less and more volume (steps of 0.02 in ln V), and the shape and atoms relaxed, in the same magnetic order, the pressure changes by +0.92 and −0.87 GPa, which is a bulk modulus of 44.7 GPa. Each 1% of volume changes a by 0.64%, b by 0.18% and c by 0.37%, and the angles too.", "The r²SCAN+U gap changes by +30 meV when squeezed and by −30 meV when stretched, so dE/d ln V is −1.49 eV and dE/dP is 33.4 meV per GPa.", "The least direct gap changes by +39 meV when squeezed and by −38 meV when stretched, so its dE/d ln V is −1.93 eV and its dE/dP is 43.2 meV per GPa.", "The integral of the spin density's size, which is 0.55 μB per atom, changes by −0.06% when squeezed and by +0.05% when stretched, so d ln m/d ln V is 0.03."]}, "run_times": {"this_property": ["r²SCAN+U relaxation in a fixed cell, 7 runs (36 atoms, 100 k-points, spin-polarised): from 84 s (4 steps) to 2.1 min (6 steps) on 16 vCPUs (AMD EPYC), summing to 12 min.", "r²SCAN+U single point with band energies, 3 runs (36 atoms, 100 k-points, bands at 50 k-points, spin-polarised): 39 to 53 s each on 16 vCPUs (AMD EPYC), summing to 2.3 min.", "Together these used 3.8 vCPU-hours."]}}